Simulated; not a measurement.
{"formula": "C30H22", "space_group": "P-1", "property": "band gap", "method": {"name": "HSE06, without phonons or spin–orbit coupling, but for the values that name the coupling", "program": "dft", "known_error": ""}, "notes": ["Coordinates of k are in the reciprocal axes of the conventional cell."], "values": {"band_gap_eV": 3.82, "gap_type": "indirect", "valence_top_at": "zone-boundary point k = (0.5, 0, −0.5)", "conduction_bottom_at": "zone-boundary point k = (0.5, 0, 0)", "least_direct_gap_eV": 3.9, "least_direct_gap_at": "zone-boundary point k = (0.5, 0, 0)", "band_gap_with_spin_orbit_eV": 3.82}, "structure": {"cell": {"a": 5.728, "b": 7.263, "c": 11.744, "alpha": 83.53, "beta": 89.46, "gamma": 82.98}, "sites": [["C", "2i", 0.0044, 0.1117, 0.2563], ["C", "2i", 0.0212, 0.7486, 0.9756], ["C", "2i", 0.0087, 0.0463, 0.3805], ["C", "2i", 0.1632, 0.8656, 0.5526], ["C", "2i", 0.1708, 0.2752, 0.0904], ["C", "2i", 0.1778, 0.9067, 0.4338], ["C", "2i", 0.1882, 0.9114, 0.8106], ["C", "2i", 0.2001, 0.8431, 0.9261], ["C", "2i", 0.1847, 0.2051, 0.2055], ["C", "2i", 0.2464, 0.371, 0.6356], ["C", "2i", 0.2927, 0.4218, 0.7431], ["C", "2i", 0.3158, 0.7425, 0.2636], ["C", "2i", 0.3609, 0.7969, 0.3713], ["C", "2i", 0.4173, 0.2633, 0.5791], ["C", "2i", 0.487, 0.6349, 0.2073], ["H", "2i", 0.0285, 0.6948, 0.0655], ["H", "2i", 0.0753, 0.4143, 0.596], ["H", "2i", 0.144, 0.7832, 0.2249], ["H", "2i", 0.1597, 0.5064, 0.7871], ["H", "2i", 0.2858, 0.754, 0.5951], ["H", "2i", 0.3099, 0.3494, 0.0519], ["H", "2i", 0.3263, 0.9872, 0.772], ["H", "2i", 0.3472, 0.8669, 0.9777], ["H", "2i", 0.3335, 0.2261, 0.257], ["H", "2i", 0.376, 0.222, 0.4964], ["H", "2i", 0.4472, 0.5937, 0.1244]], "relaxed_in": "r²SCAN+rVV10", "starting_structure": "a measured one from the Crystallography Open Database"}, "ground_state": {"method": "r²SCAN+rVV10", "program": "dft", "energy_above_hull_meV_per_atom": 156, "band_gap_eV": 3.18, "magnetic_order": "none"}, "notes_on_the_results": {"notes": ["At their nearest, the two edges' k-points lie 0.27 Å⁻¹ apart.", "Spin–orbit coupling doesn't change the gap in r²SCAN on this structure, and so is taken not to change HSE06's."]}, "run_times": {"this_property": ["HSE06 single point with band energies (52 atoms, 18 k-points, bands at 6 k-points): 59 s on 16 vCPUs (Intel Xeon).", "r²SCAN single point, 2 runs (52 atoms): 6 s (24 k-points) and 23 s (96 k-points) on 16 vCPUs (Intel Xeon).", "r²SCAN single point with band energies, 3 runs (52 atoms, 24 k-points): from 12 s (bands at 15 k-points) to 24 s (bands at 61 k-points) on 16 vCPUs (Intel Xeon), summing to 57 s.", "r²SCAN+SOC single point with band energies (52 atoms, 24 k-points, with a search for the band edges over many further k-points): 55 s on 16 vCPUs (Intel Xeon).", "Together these used 53 vCPU-minutes.", "Of these, the runs added for a study of the band edges with spin–orbit coupling (methods run: r²SCAN, r²SCAN+SOC) used 38 vCPU-minutes.", "A calculation may also rest on runs that weren't added for it."]}}